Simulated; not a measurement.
{"formula": "Pb3RuO7", "space_group": "Cmmm", "property": "electric field gradients and quadrupole couplings", "method": {"name": "r²SCAN", "program": "dft", "known_error": "In our tests on 74 crystals, none a known magnet or with a U, 83 quadrupole couplings lay typically 10% from the measured ones, but small ones can be far off, and in four salts with nearly degenerate d orbitals Fe's Mössbauer splittings were mostly 1.6 to 3 times too large."}, "notes": ["The gradients are for atoms at rest. Vzz is the tensor's principal value of largest size. A coupling is the size of eQVzz/h, for the isotope's tabulated quadrupole moment Q (Stone, IAEA, INDC(NDS)-0833, 2021). A site's number counts its element's sites in the structure's order.", "Spin–orbit coupling is left out, which can move the gradients at and beside Pb. In our tests it moved some heavy elements' by next to nothing, and Bi's in Bi₂Se₃ by over half.", "We haven't compared a gradient at Pb1 and Pb2 with measurement, so the known error doesn't cover it.", "The gradients are those of the magnetic state, whose order, uneven filling of the orbitals or slight distortion can give a site a gradient or an asymmetry that the structure's symmetry forbids. Where it makes a site's atoms differ, the largest is given. An NQR line leaves out the hyperfine field of that order, which would split it.", "The remaining notes are on the crystal's structure and ground state.", "Without a U, r²SCAN can turn an insulating oxide or halide with moments into a metal.", "The magnetic orders were compared without spin–orbit coupling, which is strong on Ru, and can change which is lowest.", "r²SCAN can give a metal moments that are too large, or that the real one lacks, and can choose the wrong order."], "caution": "Some of these results are doubtful; see the notes after them.", "structure": {"cell": {"a": 7.685, "b": 10.806, "c": 3.687}, "sites": [["Pb", "2a", 0, 0, 0], ["Pb", "4f", 0.25, 0.25, 0.5], ["Ru", "2b", 0.5, 0, 0], ["O", "2c", 0.5, 0, 0.5], ["O", "4j", 0, 0.1601, 0.5], ["O", "8p", 0.1897, 0.373, 0]], "relaxed_in": "r²SCAN", "starting_structure": "a calculated one from the Alexandria database"}, "values": {"sites": {"Pb1": {"Vzz_1e21_V_per_m2": 12.3, "asymmetry": 0.56}, "Pb2": {"Vzz_1e21_V_per_m2": 27.0, "asymmetry": 0.88}, "Ru": {"Vzz_1e21_V_per_m2": -5.98, "asymmetry": 0.14, "isotope": "101Ru", "quadrupole_coupling_size_MHz": 66.5, "highest_NQR_line_MHz": 19.9}, "O1": {"Vzz_1e21_V_per_m2": 4.42, "asymmetry": 0.15, "Vzz_axis": "along c (towards a neighbouring Ru)", "isotope": "17O", "quadrupole_coupling_size_MHz": 2.74, "highest_NQR_line_MHz": 0.818}, "O2": {"Vzz_1e21_V_per_m2": 10.1, "asymmetry": 0.82, "Vzz_axis": "along a", "isotope": "17O", "quadrupole_coupling_size_MHz": 6.25, "highest_NQR_line_MHz": 1.7}, "O3": {"Vzz_1e21_V_per_m2": -6.6, "asymmetry": 0.1, "Vzz_axis": "at 81° to its shortest bond (to Ru)", "isotope": "17O", "quadrupole_coupling_size_MHz": 4.09, "highest_NQR_line_MHz": 1.22}}}, "ground_state": {"method": "r²SCAN", "program": "dft", "energy_above_hull_meV_per_atom": 21, "magnetic_order": "antiferromagnetic"}, "notes_on_the_results": {"notes": ["By Löwdin's projections, O1's p orbital along the axis of Vzz holds 1.53 electrons, and the two across it 1.65 each on average; O2's p orbital along the axis of Vzz holds 1.47 electrons, and the two across it 1.73 each on average; O3's p orbital along the axis of Vzz holds 1.75 electrons, and the two across it 1.58 each on average. These counts move charge from anions to cations, so they compare only between sites with like neighbours, and to about 0.03 electron. In our tests such counts followed large changes of a gradient, but not always those of about 10%.", "At Pb1, Pb2 and Ru, a coarser mesh of k-points may change the gradient by up to a quarter, or by 0.04 × 10²¹ V/m² where it is small.", "Where the asymmetry is near 1, Vzz's sign and axis say little."]}, "run_times": {"this_property": ["r²SCAN single point with electric field gradients, 2 runs (22 atoms, spin-polarised): 58 s (320 k-points) and 79 s (675 k-points) on 16 vCPUs (AMD EPYC).", "r²SCAN single point (22 atoms, 320 k-points, spin-polarised): 46 s on 16 vCPUs (AMD EPYC).", "Together these used 49 vCPU-minutes."]}}